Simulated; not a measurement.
{"formula": "La4Bi2S9", "space_group": "Pnma", "property": "point defect", "of": {"defect": "S vacancy", "site": ["S", "4c", 0.4987, 0.25, 0.6119]}, "method": {"name": "r²SCAN+rVV10 supercell at one k-point, searched from several starting structures in PBEsol, corrected for its size, and set against HSE06's band edges", "program": "VASP 6.6.1, with our DFT code for the band edges and the permittivity, and pydefect 0.10.1 for the correction", "known_error": "Seven anion vacancies' levels were 0.6 eV from measured ones on average; formation energies were 0.5 eV off for Schottky and Frenkel pairs, nearly all in halides, and a like calculation of neutral oxygen vacancies was 0.8 eV off."}, "caution": "Some of these results are doubtful; see the notes after them.", "values": {"host_band_gap_eV": 1.71, "stable_charges": [2, 0], "further_charges_may_be_stable": true, "transition_levels": [{"charges": "+2/0", "above_valence_band_eV": 1.13, "below_conduction_band_eV": 0.58}], "formation_energy_with_fermi_level_at_valence_band_top_eV": {"+2": -0.82, "+1": 0.44, "0": 1.44}, "formation_energy_with_fermi_level_in_mid_gap_eV": 0.89, "growth_for_these_energies": {"favours_the_defect": "most", "chemical_potentials_from_elements_at_0_K_eV": {"S": -0.79}, "in_equilibrium_with": ["the phases into which the crystal would decompose, in its place", "elemental Bi", "solid La₂S₃ from the Materials Project", "solid LaBiS₃ (structure by analogy)"]}, "opposite_growth": {"chemical_potentials_from_elements_at_0_K_eV": {"S": -0.41}, "in_equilibrium_with": ["the phases into which the crystal would decompose, in its place", "solid La₂S₃ from the Materials Project", "solid LaS₂ from the Materials Project"], "adds_to_formation_energy_eV": 0.38}, "capture_of_a_carrier": {"charge_before": 0, "captures": "hole", "zero_phonon_line_eV": 1.0, "relaxation_energy_eV": 0.49, "mean_phonon_energy_meV": 20, "huang_rhys_factor": 24.3, "classical_barrier_to_nonradiative_capture_eV": 0.13, "emission_peak_if_radiative_eV": 0.51, "emission_width_at_300_K_eV": 0.38}}, "structure": {"cell": {"a": 28.467, "b": 4.025, "c": 12.907}, "sites": [["La", "4c", 0.0509, 0.25, 0.2444], ["La", "4c", 0.1866, 0.25, 0.1124], ["La", "4c", 0.3075, 0.25, 0.9319], ["La", "4c", 0.3206, 0.25, 0.2674], ["Bi", "4c", 0.0606, 0.25, 0.5742], ["Bi", "4c", 0.4344, 0.25, 0.4445], ["S", "4c", 0.1341, 0.25, 0.9013], ["S", "4c", 0.1453, 0.25, 0.322], ["S", "4c", 0.1574, 0.25, 0.598], ["S", "4c", 0.2558, 0.25, 0.7358], ["S", "4c", 0.2687, 0.25, 0.469], ["S", "4c", 0.3881, 0.25, 0.6286], ["S", "4c", 0.4396, 0.25, 0.2115], ["S", "4c", 0.4602, 0.25, 0.9049], ["S", "4c", 0.4987, 0.25, 0.6119]], "relaxed_in": "r²SCAN+rVV10", "starting_structure": "a calculated one from the Materials Project"}, "ground_state": {"method": "r²SCAN+rVV10", "program": "our DFT code", "energy_above_hull_meV_per_atom": 13, "magnetic_order": "none"}, "notes_on_the_results": {"notes": ["Charges from +2 to 0 were calculated, in a supercell of 180 atoms whose images lie 12.1 Å apart. There, at one mean-value k-point, away from Γ, VASP relaxed eight defect structures with PBEsol, and then, with r²SCAN+rVV10, the best at each charge that the defect held. A relaxation stops, often at its first step in the second functional, once it is predicted to gain under 4 meV more in the first or 8 meV in the second, and that gain is counted. One that runs out of steps may have up to 50 meV left. The size correction (after Kumagai and Oba) uses a static permittivity of 23 to 30 by axis. Of three sites it is on the one that is lowest at a charge of +2, by 0.25 and 0.31 eV in PBEsol. Its other charges were started only there, and on another site its levels may differ. Of the nine sites that S has, only three were calculated.", "Aligned by the mean electrostatic potential, HSE06's valence-band top lies 0.32 eV below r²SCAN+rVV10's, and its conduction-band bottom 0.12 eV above r²SCAN+rVV10's, whose gap is 1.27 eV with the supercell's settings. These values leave out spin–orbit coupling, which narrows the ground state's gap by 0.03 eV. Unless it is said below, a deep level stays put while those edges move, so its depth changes by that edge's shift.", "The level (+2/0) takes more than one electron at once (negative U), and there the charge +1 lies 0.13 eV higher.", "At a charge of +2, its 3 nearest Bi (at first 2.83 to 2.86 Å away) move about 0.2 Å outwards, its 2 nearest La (at first 2.99 Å away) move about 0.1 Å outwards, and its nearest S (at first 3.16 Å away) moves about 0.45 Å inwards. At a charge of 0, its 3 nearest Bi (at first 2.83 to 2.86 Å away) move by up to 0.3 Å outwards and 0.3 Å inwards, its 2 nearest La (at first 2.99 Å away) move about 0.1 Å outwards, and its nearest S (at first 3.16 Å away) moves about 0.4 Å inwards.", "These energies put the crystal 13 meV per atom above its competing phases of other formulas, which is within the functional's error, so it is taken as level with them, which narrows the chemical potentials' range or fixes them.", "At a charge of 0 the defect can capture a hole from the valence-band top, which frees 1.00 eV. The atoms then move, by 5.8 amu^½ Å in mass-weighted distance, and give 0.49 eV to phonons, so the emission peaks at 0.51 eV. Of that relaxation, 0.06 eV is the correction for the cell's size, mostly for the ions' polarisation beyond it. The motion and its forces are only those within the cell. By the forces that set off that motion, the phonons' mean energy is 20 meV, and so the Huang–Rhys factor is 24. That makes the band 0.24 eV wide at half its height in the cold, and 0.38 eV at 300 K. The two states' parabolas cross 0.13 eV up, which is the classical barrier to capture without light. Any error in HSE06's gap passes into these energies. This capture is at the level (+1/0), 1.00 eV above the valence-band top and 0.71 eV below the conduction-band bottom. That isn't among the levels above, since the state at a charge of +1 misses being stable by 0.13 eV where it comes nearest. In that state, with one unpaired electron and 54% of the atoms' spin on two Bi, its 3 nearest Bi (at first 2.83 to 2.86 Å away) move by up to 0.3 Å outwards and 0.1 Å inwards, its 2 nearest La (at first 2.99 Å away) move about 0.1 Å outwards, and its nearest S (at first 3.16 Å away) moves about 0.4 Å inwards. Stiff modes rule the phonons' mean energy, so the Huang–Rhys factor is a lower bound. In our tests in GaN, this method's emission peaks were 0.15 to 0.9 eV too low.", "Much of the conduction-band bottom lies on La, whose 4f levels r²SCAN+rVV10 misplaces, so the defect's levels are less sure than usual. No run was made at a negative charge, since the search stops where PBEsol shows no level of the defect's own for more electrons, so such a state isn't ruled out.", "With the Fermi level less than 0.41 eV above the valence-band top its energy is below zero, so it would form until it had pushed the Fermi level back.", "The remaining notes are on the crystal's structure and ground state.", "Spin–orbit coupling narrows the gap in r²SCAN+rVV10 little, if at all. In our tests on such compounds of Pb, Bi or Po, that gap was typically 20 to 30% narrower than HSE06's, which may itself be too wide."]}, "run_times": {"this_property": ["Our DFT code, r²SCAN single point, 2 runs (60 atoms): 23 s (10 k-points) and 47 s (28 k-points) on 16 vCPUs (AMD EPYC).", "Our DFT code, r²SCAN single point with band energies, 2 runs (60 atoms, 10 k-points): 35 s (bands at 9 k-points) and 99 s (bands at 40 k-points) on 16 vCPUs (AMD EPYC).", "Our DFT code, HSE06 single point (60 atoms, 6 k-points): 12 min on 32 vCPUs (AMD EPYC).", "Our DFT code, r²SCAN single point with band energies (60 atoms, 21 k-points, bands at 4 k-points): 21 s on 16 vCPUs (AMD EPYC).", "Our DFT code, r²SCAN DFPT Γ-point phonons, permittivity and Born charges with their ground state (60 atoms, 16 k-points, further k-points of its own for the field's response): 15 min on 16 vCPUs (AMD EPYC).", "pydefect, finite-size charge corrections, 10 runs: 2 to 4 s each on 4 vCPUs, summing to 28 s.", "Its runs, timed or not, include those on the perfect crystal, and any on an element, but not those behind its hull of competing phases."]}}